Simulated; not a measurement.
{"title": "The residual resistivity of Cu3Al (space group Pmmn) with vacancies on sites of Cu, 6.2 for each 100 of all its sites, which is 8% of its Cu sites", "composition, at.%": {"Al": 26.7, "Cu": 73.3}, "the perfect crystal": "Cu3Al (space group Pmmn), Pmmn (59)", "series": ["The residual resistivity of Cu3Al (space group Pmmn) with vacancies on sites of Cu", "The residual resistivity of Cu3Al (space group Pmmn) with defects, about 6 for each 100 of all the crystal's sites", "The residual resistivity of aluminides with vacancies on sites of the other element, about 6 for each 100 of all the crystal's sites"], "method": "The Kubo–Greenwood formula, summed by our own script on the levels and velocities of plane-wave PAW DFT in VASP 6.6.1, in r²SCAN, PBEsol and LDA, all on structures that PBEsol relaxed at 400 eV on 2×2×2 k-points. Each method has one self-consistent run on each cell, on 8 other inequivalent k-points, at 400 eV, with a Gaussian smearing of 0.1 eV and the PBE PAW datasets Al and Cu. The runs have no spin, and no moments were tried. A periodic cell conducts perfectly by itself, so each one's conductivity, as a mean over directions, was summed with an added scattering rate η of 0.1 to 0.5 eV (a Lorentzian's half width), and fitted to 1/(ρ + aη) + cη. The result is the cells' mean ρ, and the extrapolation is our own. The atoms are at rest, so it leaves out phonons, as well as grain boundaries, surfaces, spin–orbit coupling and localisation beyond the cell.", "structures found by": "Three supercells of different shapes each had 48 Al and 144 Cu sites. In each, 12 random Cu atoms were taken out. Each cell was shaken and relaxed on the learned potential PET-MAD, and PBEsol then relaxed its atoms and its cell. The disorder is frozen in, and wasn't annealed. We didn't calculate whether the crystal would hold so much, or would hold it in this form, so a real film may instead have other defects, clusters or a second phase.", "our tests": "We compared about 680 of our results with about 3 defects for each 100 sites, in PBEsol, with the dilute limit by another method and program, which they needn't match exactly. In hosts with ample carriers, about 530 defects with no spin gave a median of 0.99 times that limit, with four fifths between 0.78 and 1.22 times, and all between 0.3 and 2.5. Another 70 weak scatterers, whose limit is under 5 µΩ·cm, gave 0.8 to 2.3 times, and 34 that were run with spin 0.2 to 1.9. In semimetals and other hosts with few carriers, 46 gave 0.1 to 3.3 times. That leaves out the cases that we call unresolved and ten whose guests lay in another place, and no larger amount was compared. The functionals share these errors, so their spread is no bound on them.", "lab check": "This method narrowly passed its lab check on crystals. r²SCAN (or PBEsol, for three with moments) was off by a factor of 1.32 on average, where our limit for passing is 1.35, against the measured residual resistivities of 21 crystals with 2 to 26% of vacancies or solutes. It gave 0.6 to 1.3 times the measured value, but 3.5 times for one nitride whose perfect crystal is unstable. It put in the right order all ten pairs that differ only in amount, and whose measured values differ by over 20%. None had interstitials or exchanged atoms, and none was of NiAl, TiN, Ru, Mo, Rh or Ir.", "doubts": ["Some of these results are doubtful; see the notes after them."], "results": {"r²SCAN": {"the residual resistivity, in µΩ·cm": 15.7, "the same from each cell alone, µΩ·cm": [13.0, 16.2, 17.9], "the same from η of 0.2 to 0.6 eV, µΩ·cm": 18.0, "the same for the perfect crystal, which should give zero, µΩ·cm": 0.5, "states at the Fermi level, per eV and atom": 0.26, "the perfect crystal's states there": 0.29}, "PBEsol": {"the residual resistivity, in µΩ·cm": 15.2, "the same from each cell alone, µΩ·cm": [12.2, 15.9, 17.6], "the same from η of 0.2 to 0.6 eV, µΩ·cm": 17.3, "the same for the perfect crystal, which should give zero, µΩ·cm": 0.6, "states at the Fermi level, per eV and atom": 0.28, "the perfect crystal's states there": 0.31}, "LDA": {"the residual resistivity, in µΩ·cm": 15.0, "the same from each cell alone, µΩ·cm": [12.0, 15.7, 17.3], "the same from η of 0.2 to 0.6 eV, µΩ·cm": 17.0, "the same for the perfect crystal, which should give zero, µΩ·cm": 0.6, "states at the Fermi level, per eV and atom": 0.28, "the perfect crystal's states there": 0.31}}, "the methods' range, as % of their mean": 5, "the resistivity over the number of defects for each 100 of all the sites, µΩ·cm": {"r²SCAN": 2.5, "PBEsol": 2.4, "LDA": 2.4}, "each element's rough share of the states at the Fermi level within the atoms' spheres, in r²SCAN, %": {"Al": 12, "Cu": 89}, "the relaxed cells, in PBEsol": {"density, g/cm³": 7.15, "the perfect crystal's density, g/cm³": 7.58, "swelling over the perfect crystal with as many sites, % by volume (unsure by 0.5 points or more)": -1.6, "the largest principal strain of any cell against the perfect crystal, at equal volumes, % (unsure by up to 2 points)": 4.0, "rms move of the atoms from their sites, Å": 0.1, "shortest and typical distance from an atom of the first element to the nearest of the second, Å": {"Al–Al": [3.32, 3.57], "Al–Cu": [2.41, 2.5], "Cu–Cu": [2.41, 2.51]}}, "the first cell": {"vectors, Å": [[-8.268, -10.605, -0.035], [-8.32, 5.313, -8.504], [8.277, -5.342, -8.478]], "atoms, Å": [["Al", -4.04, -10.57, -14.04], ["Al", -10.35, -2.76, -7.08], ["Al", -8.3, -5.32, -10.05], ["Al", -6.38, -2.74, -11.49], ["Al", -8.38, -5.21, -5.56], ["Al", -6.08, -2.75, -7.22], ["Al", -0.01, -10.66, -9.74], ["Al", -6.0, -2.53, -2.96], ["Al", -0.03, -5.31, -14.1], ["Al", -6.25, 2.68, -7.21], ["Al", -4.16, -10.72, -9.64], ["Al", -2.08, -8.02, -11.57], ["Al", -4.45, -10.74, -5.61], ["Al", -2.06, -7.95, -7.18], ["Al", -12.44, -5.29, -9.88], ["Al", -1.94, -8.05, -3.02], ["Al", -4.17, -5.25, -9.73], ["Al", -2.15, -2.67, -11.39], ["Al", -4.12, -5.2, -5.71], ["Al", -2.2, -2.76, -7.16], ["Al", -4.11, -5.26, -1.16], ["Al", -2.3, -2.54, -2.98], ["Al", -4.16, -5.22, -14.22], ["Al", -2.2, -2.72, -15.69], ["Al", -4.17, -0.04, -9.79], ["Al", -10.2, -7.88, -11.54], ["Al", -4.08, -0.03, -5.38], ["Al", -10.35, -7.93, -7.2], ["Al", 4.12, -5.41, -9.87], ["Al", -10.33, -7.94, -2.93], ["Al", -8.37, -5.34, -13.54], ["Al", 2.13, -8.07, -7.2], ["Al", 0.0, -5.35, -9.82], ["Al", 2.06, -2.7, -11.4], ["Al", 0.13, -5.23, -5.53], ["Al", 2.27, -2.68, -7.12], ["Al", -8.3, -0.02, -9.81], ["Al", 2.08, -2.65, -3.35], ["Al", -0.02, -0.05, -9.74], ["Al", -6.36, -7.88, -11.5], ["Al", -7.85, -10.59, -5.52], ["Al", -6.24, -8.0, -7.1], ["Al", -8.26, -10.59, -1.36], ["Al", -6.2, -8.02, -3.11], ["Al", -0.04, -0.03, -14.08], ["Al", -6.32, -8.03, -15.68], ["Al", 4.02, -5.21, -5.59], ["Al", -2.61, -13.34, -7.28], ["Cu", -4.12, -8.02, -14.01], ["Cu", -10.35, -5.32, -7.19], ["Cu", -12.44, -3.99, -7.74], ["Cu", -4.17, -6.78, -16.16], ["Cu", -2.12, -6.56, -13.59], ["Cu", -8.32, -2.65, -9.87], ["Cu", -6.3, -5.33, -11.52], ["Cu", -8.31, -1.24, -11.97], ["Cu", -6.29, -4.01, -9.36], ["Cu", -6.23, -1.36, -9.33], ["Cu", -8.35, -2.66, -5.55], ["Cu", -6.18, -5.28, -7.22], ["Cu", -8.28, -3.99, -7.76], ["Cu", -8.28, -1.37, -7.69], ["Cu", -6.2, -3.94, -5.03], ["Cu", -6.23, -1.33, -5.14], ["Cu", -0.03, -7.98, -9.76], ["Cu", -6.19, -5.32, -2.88], ["Cu", 0.09, -9.28, -11.88], ["Cu", 0.02, -6.67, -11.96], ["Cu", 2.06, -9.26, -9.36], ["Cu", 2.09, -6.67, -9.28], ["Cu", -0.02, -2.66, -14.09], ["Cu", -6.25, 0.04, -7.24], ["Cu", -8.33, 1.36, -7.76], ["Cu", -0.08, -1.35, -16.23], ["Cu", -6.2, 1.33, -5.06], ["Cu", -6.19, -11.93, -13.55], ["Cu", -4.15, -7.94, -9.85], ["Cu", -2.06, -10.59, -11.48], ["Cu", -4.21, -9.33, -11.86], ["Cu", -4.17, -6.61, -11.98], ["Cu", -2.11, -9.3, -9.32], ["Cu", -2.09, -6.65, -9.3], ["Cu", -4.22, -7.95, -5.55], ["Cu", -2.22, -10.67, -7.27], ["Cu", -4.16, -9.24, -7.66], ["Cu", -4.17, -6.68, -7.71], ["Cu", -2.2, -9.37, -5.16], ["Cu", -2.07, -6.6, -5.04], ["Cu", -12.43, -2.67, -9.88], ["Cu", -10.27, -5.32, -11.56], ["Cu", -4.1, -9.31, -3.51], ["Cu", -4.12, -6.66, -3.47], ["Cu", -10.35, -4.01, -9.35], ["Cu", -10.38, -1.39, -9.28], ["Cu", -4.17, -2.7, -9.69], ["Cu", -2.1, -5.33, -11.42], ["Cu", -4.21, -3.98, -11.96], ["Cu", -4.23, -1.35, -11.95], ["Cu", -2.05, -4.01, -9.27], ["Cu", -2.1, -1.37, -9.21], ["Cu", -4.08, -2.57, -5.35], ["Cu", -2.07, -5.33, -7.18], ["Cu", -4.16, -1.27, -7.59], ["Cu", -2.04, -3.99, -5.01], ["Cu", -1.88, -1.3, -5.14], ["Cu", -2.09, -5.33, -2.88], ["Cu", -4.15, -4.11, -3.4], ["Cu", -2.04, -3.91, -0.88], ["Cu", -2.11, -1.33, -0.81], ["Cu", -4.18, -2.65, -14.1], ["Cu", -10.42, 0.04, -7.29], ["Cu", 4.11, -6.68, -7.75], ["Cu", -2.11, -3.98, -13.54], ["Cu", -2.14, -1.33, -13.53], ["Cu", -12.42, -7.94, -9.85], ["Cu", -2.1, -0.06, -11.38], ["Cu", -4.1, 1.32, -11.88], ["Cu", -12.4, -6.61, -11.95], ["Cu", -10.36, -9.27, -9.35], ["Cu", -10.35, -6.62, -9.37], ["Cu", -12.41, -7.93, -5.59], ["Cu", -2.08, 0.03, -7.19], ["Cu", -4.17, 1.35, -7.68], ["Cu", -12.44, -6.61, -7.75], ["Cu", -10.26, -9.3, -5.08], ["Cu", -10.34, -6.66, -5.04], ["Cu", 4.13, -2.7, -9.6], ["Cu", -2.17, -0.03, -2.97], ["Cu", 4.14, -3.9, -11.88], ["Cu", -4.13, -11.92, -11.91], ["Cu", 6.19, -4.05, -9.29], ["Cu", -2.05, -12.0, -9.3], ["Cu", -0.06, -8.05, -5.45], ["Cu", 2.12, -10.65, -7.28], ["Cu", -0.02, -9.37, -7.57], ["Cu", 0.04, -6.66, -7.65], ["Cu", -6.25, -4.03, -13.62], ["Cu", 2.05, -6.73, -5.08], ["Cu", -0.04, -2.69, -9.82], ["Cu", 2.13, -5.35, -11.47], ["Cu", -0.04, -4.0, -11.96], ["Cu", -0.03, -1.38, -11.95], ["Cu", 2.07, -4.04, -9.27], ["Cu", 2.02, -1.44, -9.28], ["Cu", 0.21, -2.68, -5.49], ["Cu", 2.1, -5.31, -7.17], ["Cu", 0.03, -3.96, -7.67], ["Cu", -0.02, -1.38, -7.58], ["Cu", -8.31, 2.7, -9.86], ["Cu", -6.24, 0.05, -11.55], ["Cu", -0.07, -3.94, -3.4], ["Cu", -0.04, -1.32, -3.44], ["Cu", -6.24, 1.36, -9.41], ["Cu", -14.51, -6.63, -9.45], ["Cu", -8.29, -7.98, -9.84], ["Cu", -6.24, -10.67, -11.38], ["Cu", -8.3, -9.41, -11.94], ["Cu", -6.2, -9.24, -9.35], ["Cu", -6.24, -6.62, -9.32], ["Cu", -8.21, -7.93, -5.56], ["Cu", -6.17, -10.65, -7.34], ["Cu", -8.28, -9.29, -7.67], ["Cu", -8.27, -6.6, -7.75], ["Cu", -6.2, -6.5, -5.07], ["Cu", 0.04, -13.28, -9.8], ["Cu", -6.2, -10.62, -3.19], ["Cu", -8.3, -9.29, -3.46], ["Cu", -8.27, -6.6, -3.47], ["Cu", -6.18, -9.29, -0.87], ["Cu", -6.17, -6.67, -0.83], ["Cu", -8.3, -7.93, -13.9], ["Cu", -14.54, -5.29, -7.25], ["Cu", -8.45, -9.26, -16.19], ["Cu", -0.12, -11.98, -7.53], ["Cu", -6.21, -9.33, -13.52], ["Cu", -6.2, -6.61, -13.64], ["Cu", 3.96, -2.7, -5.4], ["Cu", 6.12, -5.35, -7.17], ["Cu", -2.13, 1.31, -13.57], ["Cu", -2.16, -11.98, -5.2]]}, "notes_on_the_results": {"doubts": ["A cell changed its shape by 4%, which a film's surroundings might not allow."]}, "run_times": ["relaxations with the learned potential PET-MAD, and not DFT, 4 runs (180 to 192 atoms): 29 to 45 s each on 4 vCPUs (AMD EPYC, Intel Xeon).", "PBEsol relaxation, in VASP, 7 runs (180 to 192 atoms): 730 to 4,767 s each on 32 vCPUs (AMD EPYC).", "r²SCAN single point with optical matrix elements, in VASP, 6 runs (180 to 192 atoms): 1,990 to 3,840 s each on 32 vCPUs (AMD EPYC, Intel Xeon).", "PBEsol single point with optical matrix elements, in VASP, 6 runs (180 to 192 atoms): 943 to 1,951 s each on 32 vCPUs (AMD EPYC, Intel Xeon).", "LDA single point with optical matrix elements, in VASP, 6 runs (180 to 192 atoms): 1,315 to 2,552 s each on 32 vCPUs (AMD EPYC, Intel Xeon)."]}